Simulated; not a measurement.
{"formula": "CdTe", "space_group": "F-43m", "property": "the optical frequencies, with the atoms that move in each", "method": {"name": "lattice dynamics at Γ, starting from the crystal as relaxed in PBE+D3", "program": "our DFT code", "run_in": "PBE+D3", "as_run": ["Our DFT code calculated the vibrations at Γ by perturbation theory in PBE+D3, for the relaxed crystal."], "in_general": "The harmonic frequencies at the zone centre of the primitive cell are calculated in the ground state's own method and magnetic order, for a metal or an insulator. They leave out the longitudinal shift, anharmonicity and the rest of the zone, so they can't show that a crystal is stable. Against 15 or more crystals' measurements, r²SCAN's and HSE06's highest frequency was typically 2 or 3% off, more if soft. Our DFT code gives the force constants, or VASP the forces on displaced atoms, from which our own scripts take them. The scripts impose the crystal's symmetry and the acoustic sum rule, and find the modes."}, "notes": ["Our DFT code calculated the vibrations at Γ by perturbation theory in PBE+D3, for the relaxed crystal."], "structure": {"cell": {"a": 6.517}, "sites": [["Cd", "4a", 0, 0, 0], ["Te", "4c", 0.25, 0.25, 0.25]], "relaxed_in": "PBE+D3", "starting_structure": "a measured one from the Crystallography Open Database"}, "values": {"lowest_optical_vibration_at_Γ_in_cm⁻¹": 141, "highest_vibration_at_Γ_without_the_longitudinal_shift_in_cm⁻¹": 141}, "notes_on_the_results": {"notes": ["Optical vibrations at Γ in cm⁻¹: 141 (×3). Its kinetic energy is 53% Cd and 47% Te. In a polar crystal these are the transverse frequencies.", "Each element's frequency in cm⁻¹, if one of its atoms moved in every primitive cell, all in step, with the other atoms held, as a root mean square over sites and directions: Cd 103 and Te 97. The root mean square of all the frequencies at Γ, with the three acoustic ones as zero, is 100 cm⁻¹."]}, "run_times": {"this_calculation": ["Our DFT code, PBE+D3 DFPT Γ-point phonons with their ground state (2 atoms, 8×8×8 k-mesh): 8 s on 4 vCPUs (AMD EPYC)."]}}